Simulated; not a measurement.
{"formula": "AgZn2GaO4", "space_group": "I-42m", "property": "infrared spectrum", "method": {"name": "r²SCAN, from the harmonic vibrations at Γ and the Born charges", "program": "dft", "known_error": "In our tests of r²SCAN on 200 measured infrared and Raman lines of 41 crystals, half of the frequencies were within 1.6% and nine in ten within 7%, soft ones worst, but no intensity was compared with a measurement."}, "notes": ["By symmetry, the optical modes are 2A1 + 2B1, seen in Raman spectra alone; 4B2 + 6E, seen in both Raman and infrared spectra; and A2, seen in neither.", "Only a few kinds of bond are examined in naming a mode's motion, so it may also stretch others.", "The lines are at their harmonic, transverse frequencies. Stability away from Γ wasn't calculated. Intensities are areas, averaged over directions and for a mole of the formula as it's written. A relative one has the largest as 100, and is null where symmetry forbids the line. Brackets give the direction of the field that is absorbed. Only the main shares of the kinetic energy are given.", "The remaining notes are on the crystal's structure and ground state.", "r²SCAN puts Cu's and Ag's filled d levels too high, so such a compound's gap is typically 0.8 to 1.5 eV too narrow, and can close."], "values": {"infrared_active_lines": 10, "strongest_line_cm-1": 432, "its_intensity_km_per_mol": 1714, "total_intensity_km_per_mol": 4124, "highest_polar_longitudinal_frequency_cm-1": 664, "lines": [{"frequency_cm-1": 68, "symmetry": "E (⊥ c)", "relative_intensity": 0, "raman_active": true, "kinetic_energy": "Ag 58%, Zn 29%"}, {"frequency_cm-1": 75, "symmetry": "B2 (∥ c)", "relative_intensity": 0, "raman_active": true, "kinetic_energy": "Ag 69%"}, {"frequency_cm-1": 128, "symmetry": "B1", "relative_intensity": null, "raman_active": true, "kinetic_energy": "Zn 97%"}, {"frequency_cm-1": 171, "symmetry": "E (⊥ c)", "relative_intensity": 0, "raman_active": true, "kinetic_energy": "Zn 60%, Ga 33%"}, {"frequency_cm-1": 231, "symmetry": "E (⊥ c)", "relative_intensity": 8, "raman_active": true, "kinetic_energy": "Zn 55%, Ga 24%"}, {"frequency_cm-1": 243, "symmetry": "B2 (∥ c)", "relative_intensity": 14, "raman_active": true, "kinetic_energy": "Zn 53%, Ga 29%, O 17%"}, {"frequency_cm-1": 329, "symmetry": "B2 (∥ c)", "relative_intensity": 37, "raman_active": true, "kinetic_energy": "O 75%, Ga 24%"}, {"frequency_cm-1": 333, "symmetry": "E (⊥ c)", "relative_intensity": 28, "raman_active": true, "kinetic_energy": "O 82%"}, {"frequency_cm-1": 407, "symmetry": "A1", "relative_intensity": null, "raman_active": true, "kinetic_energy": "O 100%"}, {"frequency_cm-1": 432, "symmetry": "E (⊥ c)", "relative_intensity": 100, "raman_active": true, "kinetic_energy": "O 83%"}, {"frequency_cm-1": 447, "symmetry": "B1", "relative_intensity": null, "raman_active": true, "kinetic_energy": "O 97%"}, {"frequency_cm-1": 493, "symmetry": "A2", "relative_intensity": null, "raman_active": false, "kinetic_energy": "O 100%"}, {"frequency_cm-1": 598, "symmetry": "E (⊥ c)", "relative_intensity": 27, "raman_active": true, "kinetic_energy": "O 89%", "motion": "stretches Ga–O"}, {"frequency_cm-1": 615, "symmetry": "B2 (∥ c)", "relative_intensity": 26, "raman_active": true, "kinetic_energy": "O 86%", "motion": "stretches Ga–O"}, {"frequency_cm-1": 652, "symmetry": "A1", "relative_intensity": null, "raman_active": true, "kinetic_energy": "O 100%", "motion": "stretches Ga–O"}]}, "structure": {"cell": {"a": 4.84, "c": 8.588}, "sites": [["Ag", "2a", 0, 0, 0], ["Zn", "4d", 0, 0.5, 0.25], ["Ga", "2b", 0, 0, 0.5], ["O", "8i", 0.2091, 0.2091, 0.3637]], "relaxed_in": "r²SCAN", "starting_structure": "a calculated one from the Alexandria database"}, "ground_state": {"method": "r²SCAN", "program": "dft", "energy_above_hull_meV_per_atom": 79, "magnetic_order": "none"}, "notes_on_the_results": {"notes": ["The Born charges, as means over directions and each element's atoms, are 1.27 for Ag, 2.22 for Zn, 2.76 for Ga and −2.12 for O."]}, "run_times": {"this_property": ["r²SCAN DFPT Γ-point phonons, permittivity and Born charges with their ground state (8 atoms, 432 k-points, 12×12×12 k-mesh for the density and further k-points of its own for the field's response): 2.1 min on 16 vCPUs (AMD EPYC)."]}}